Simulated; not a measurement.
{"formula": "MgNiPt2", "space_group": "I4/mmm", "property": "magnetocrystalline anisotropy and orbital moments", "method": {"name": "r²SCAN with spin–orbit coupling, in the projected form, by second variation, summed by tetrahedra", "program": "dft", "known_error": "On 20 ferromagnetic metals in our tests, given their measured structures and orders, it had the measured easy direction for 16 and the anisotropy constant within a factor of two for 10, but another order can reverse its sign. r²SCAN has no unique form for spins that can tilt. On 60 random magnets with small cells, in the DFT code but with smearing, older PAW data and coarser k-meshes, the spin–orbit part in its multicollinear form, which we trust less, differed from the projected form's by a median of 21%, and had the other sign for 6. In the projected form, second variation came within 10% of self-consistent runs for 56 of the 58 of those that had both."}, "notes": ["With so heavy an element, second variation can be a third off a self-consistent result.", "The anisotropy is for 0 K, and includes the dipolar energy. We haven't tested the orbital moments against measurements.", "The remaining notes are on the crystal's structure and ground state.", "r²SCAN can give a metal moments that are too large, or that the real one lacks, and can choose the wrong order."], "values": {"anisotropy_constant_MJ_per_m3": -5.93, "anisotropy_energy_meV_per_magnetic_atom": -2.1, "easy_plane_at_right_angles_to": "c", "direction_is_clear_of_the_k_point_error": true, "field_that_turns_it_out_of_the_plane_T": 53, "spin_magnetisation_T": 0.28, "orbital_moments_μB": {"spins along c": {"Ni": 0.073, "Pt": 0.057}, "spins along a": {"Ni": 0.033, "Pt": 0.061}}}, "structure": {"cell": {"a": 3.951, "c": 7.299}, "sites": [["Mg", "2a", 0, 0, 0], ["Ni", "2b", 0, 0, 0.5], ["Pt", "4d", 0, 0.5, 0.25]], "relaxed_in": "r²SCAN", "starting_structure": "a calculated one from the Alexandria database"}, "ground_state": {"method": "r²SCAN", "program": "dft", "energy_above_hull_meV_per_atom": 46, "magnetic_order": "ferromagnetic"}, "notes_on_the_results": {"notes": ["Spin–orbit coupling is added to the collinear state by second variation. In r²SCAN the spin moments within atomic spheres are Ni 1.07, Pt 0.19 μB.", "The spins lie in the plane at right angles to c. Along c they cost 2.11 meV per magnetic atom more, so K = −5.93 MJ/m³, to within about 0.22 from the k-points and how they are summed.", "In meV per magnetic atom, the energy along a less that along c is made of −1.95 from spin–orbit coupling in second variation with smearing, −0.16 from removing the smearing and +0.00 from the dipolar fields between the atoms (without a sample's shape). Half the change in each element's spin–orbit energy is Mg +0.00, Ni +1.41, Pt −3.03. That splits what two elements cause together equally between them, and would add up to the first part if second order were exact.", "Orbital moments are means over a site's atoms, projected on orthogonalised (Löwdin) atomic orbitals, in second variation, and positive where parallel to the atom's spin.", "As a magnet it has no easy axis, and so no magnetic hardness.", "The dipolar part is summed over the spin density of the run without spin–orbit coupling. It leaves out each atom's field on itself, taking an atom to be all the points that lie nearest to it.", "In its projected form, r²SCAN sees the spin density only along the direction that is being tested, so a tilt of the spins away from that direction has no exchange field.", "By the DFT code's own check, the state without spin–orbit coupling may be unstable. No lower one was sought, and it could have another anisotropy.", "The finest k-mesh has 23,328 points. The directions' energies are summed on it by tetrahedra, which have no smearing but converge more slowly with the k-mesh. The density, the spin and orbital moments and the elements' shares have a Gaussian smearing of 0.1 eV. The PAW data and the cutoff, of 627 eV, are the defaults of the DFT code."]}, "run_times": {"this_property": ["r²SCAN single point (4 atoms, 864 k-points, spin-polarised): 28 s on 4 vCPUs (Intel Xeon).", "NumPy and SciPy, dipolar sum over the spin density: 2 s on 4 vCPUs (Intel Xeon).", "r²SCAN single point with force-theorem magnetic anisotropy, continued from the converged state, 2 runs (4 atoms, 864 k-points, spin-polarised): 3.1 min (6,912-point k-mesh for the non-self-consistent bands) and 6.1 min (23,328-point k-mesh for the non-self-consistent bands) on 4 vCPUs (Intel Xeon).", "Together these used 39 vCPU-minutes."]}}